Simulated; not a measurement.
{"formula": "InAlTe2", "space_group": "I4/mcm", "property": "Bader charges", "method": {"name": "r²SCAN+rVV10, with Bader's analysis of the density", "program": "our DFT code", "known_error": "In our tests on over 100 crystals, our DFT code's and VASP's mean charges of an element differed by 0.01 e in the median, and by about 0.3 e at most, in perchlorates, where our DFT code's match a calculation with all the electrons."}, "notes": ["A Bader charge is not an oxidation state: in a salt it's usually smaller, and in an alloy it also counts how the atoms share the space.", "Our own script averages the atoms' charges, and gives any maximum of the density on a bond between two like atoms of a non-metal or metalloid to those atoms.", "The values leave out spin–orbit coupling."], "caution": "The crystal's structure or ground state is in some doubt; see the notes after the results.", "values": {"mean_charges_e": {"In": 0.54, "Al": 1.97, "Te": -1.26}, "mean_basin_volumes_Å3": {"In": 27.3, "Al": 8.3, "Te": 42.8}}, "structure": {"cell": {"a": 8.495, "c": 6.717}, "sites": [["In", "4a", 0, 0, 0.25], ["Al", "4b", 0, 0.5, 0.25], ["Te", "8h", 0.1695, 0.6695, 0]], "relaxed_in": "r²SCAN+rVV10", "starting_structure": "a calculated one, made by putting other elements into a structure from the Materials Project or the Crystallography Open Database and relaxing it with the learned potential PET-OMat"}, "ground_state": {"method": "r²SCAN+rVV10", "program": "our DFT code", "energy_above_hull_meV_per_atom": 0, "magnetic_order": "none"}, "notes_on_the_results": {"notes": ["The remaining notes are on the crystal's structure and ground state.", "In r²SCAN+rVV10, a gap as narrow as this crystal's is often half the real one, or less."]}, "run_times": {"this_property": ["Our DFT code, r²SCAN+rVV10 single point with Bader charges (8 atoms, 360 k-points): 22 s on 4 vCPUs (AMD EPYC)."]}}